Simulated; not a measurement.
{"formula": "Gd2CuO4", "space_group": "I4/mmm", "property": "Bader charges", "method": {"name": "r²SCAN, with Bader's analysis of the density", "program": "our DFT code", "known_error": "In our tests on over 100 crystals, our DFT code's and VASP's mean charges of an element differed by 0.01 e in the median, and by about 0.3 e at most, in perchlorates, where our DFT code's match a calculation with all the electrons."}, "notes": ["Sites are numbered by element in the order of the structure's list, and are given only where an element's atoms differ by 0.05 e or more.", "A Bader charge is not an oxidation state: in a salt it's usually smaller, and in an alloy it also counts how the atoms share the space.", "Our own script averages the atoms' charges, and gives any maximum of the density on a bond between two like atoms of a non-metal or metalloid to those atoms.", "Electrons between the atoms, as in an electride, count as an atom's unless the density has a maximum there.", "The remaining notes are on the crystal's structure and ground state.", "A real form can lie above another if it is made at high pressure or temperature. DFT can also misrank two forms, as r²SCAN puts rutile above anatase, and hcp Co above bcc.", "Without a U, r²SCAN can turn an insulating oxide or halide with moments into a metal.", "r²SCAN can choose the wrong magnetic order in a metal."], "caution": "The crystal's structure or ground state is in some doubt; see the notes after the results.", "values": {"mean_charges_e": {"Gd": 2.13, "Cu": 0.99, "O": -1.31}, "charges_of_unlike_sites_e": {"O1": -1.26, "O2": -1.37}, "mean_basin_volumes_Å3": {"Gd": 14.0, "Cu": 11.7, "O": 12.4}}, "structure": {"cell": {"a": 3.878, "c": 11.874}, "sites": [["Gd", "4e", 0, 0, 0.3499], ["Cu", "2a", 0, 0, 0], ["O", "4c", 0, 0.5, 0], ["O", "4d", 0, 0.5, 0.25]], "relaxed_in": "r²SCAN", "starting_structure": "a calculated one from the Materials Project"}, "ground_state": {"method": "r²SCAN", "program": "our DFT code", "energy_above_hull_meV_per_atom": 9, "magnetic_order": "antiferromagnetic"}, "notes_on_the_results": {"notes": ["The remaining notes are on the crystal's structure and ground state.", "Another structure of this formula, one from the Materials Project in space group Cmce, lies 9 meV per atom below the crystal."]}, "run_times": {"this_property": ["Our DFT code, r²SCAN single point with Bader charges (7 atoms, 972 k-points, spin-polarised): 67 s on 4 vCPUs (AMD EPYC)."]}}